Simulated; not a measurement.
{"series": "The resistivity of foreign atoms between the sites of Al3Nb", "what_changes": "the foreign element", "about": "These values are gathered from the members' own records, and the series may have further members that aren't given here. A pair of members is compared in the methods that have both. The methods disagree on it if two put it in opposite orders, each by more than any stated margin, and it's otherwise too close to tell if one is within that margin. Signs are counted likewise. A percentage is null where the mean size is within the margin. Agreement between methods doesn't show that they're right.", "quantities": [{"quantity": "the added resistivity in the dilute limit, in µΩ·cm per at.%, as a mean over directions", "methods_and_checks": ["The cold residual resistivity of a lone relaxed defect, by plane-wave PAW DFT, with no spin–orbit coupling. This method passed its lab check on elemental metals. The main method differed from the measured residual resistivities of 67 solutes and vacancies, in 12 elemental metals, by 30% on average, where our limit for passing is 35%. The 6 vacancies were off by a factor of 1.6 on average (5 too high), and the 12 solutes in cobalt by a factor of 1.6 on average (11 too low). The worst was a magnetic solute, too low by a factor of 4.9 in r²SCAN, but within a quarter in three other functionals. The main method differed from 6 less certain values, among them Ru's only two, by a factor of 2.3 on average. We found no measurement for Rh, Ir or a compound."], "members": [{"member": "H", "note": "Its final runs have a smearing of 0.03 eV, in place of our usual 0.1, unless this note says otherwise. Defects add very much in this crystal, as they do in semimetals. The value is only the slope at vanishing concentration, with the pure, cold crystal's Fermi level. A whole at.% would shift and blur the bands, and may add far less, as it may at room temperature. The small cell's value is 72% higher, so the large one's may not have converged. In r²SCAN, PBEsol, RPBE and LAK the program warns that the defect's disturbance fills the supercell.", "r²SCAN": 12.2, "PBEsol": 9.98, "RPBE": 10.2, "LAK": 14.2}, {"member": "N", "note": "Its final runs have a smearing of 0.03 eV, in place of our usual 0.1, unless this note says otherwise. Defects add very much in this crystal, as they do in semimetals. The value is only the slope at vanishing concentration, with the pure, cold crystal's Fermi level. A whole at.% would shift and blur the bands, and may add far less, as it may at room temperature.", "r²SCAN": 104.0, "PBEsol": 95.1, "RPBE": 88.7, "LAK": 99.1}, {"member": "O", "note": "Its final runs have a smearing of 0.03 eV, in place of our usual 0.1, unless this note says otherwise. Defects add very much in this crystal, as they do in semimetals. The value is only the slope at vanishing concentration, with the pure, cold crystal's Fermi level. A whole at.% would shift and blur the bands, and may add far less, as it may at room temperature.", "r²SCAN": 20.9, "PBEsol": 21.9, "RPBE": 21.3, "LAK": 19.6}, {"member": "F", "note": "Its final runs have a smearing of 0.03 eV, in place of our usual 0.1, unless this note says otherwise. Defects add very much in this crystal, as they do in semimetals. The value is only the slope at vanishing concentration, with the pure, cold crystal's Fermi level. A whole at.% would shift and blur the bands, and may add far less, as it may at room temperature. The small cell's value is 25% higher, so the large one's may not have converged. In r²SCAN, PBEsol, RPBE and LAK the program warns that the defect's disturbance fills the supercell.", "r²SCAN": 34.3, "PBEsol": 30.8, "RPBE": 33.1, "LAK": 39.6}, {"member": "Cl", "note": "Its final runs have a smearing of 0.03 eV, in place of our usual 0.1, unless this note says otherwise. Defects add very much in this crystal, as they do in semimetals. The value is only the slope at vanishing concentration, with the pure, cold crystal's Fermi level. A whole at.% would shift and blur the bands, and may add far less, as it may at room temperature. The small cell's value is 18% higher, so the large one's may not have converged. Its r²SCAN energy of formation is about 0.4 eV lower than in the small cell, and so may not have converged. Another form lies within 0.04 eV, and may be the real one.", "r²SCAN": 47.8, "PBEsol": 44.3, "RPBE": 44.9, "LAK": 51.8}], "agreement": {"margin": 0.1, "all methods": {"on_each_member's_sign": {"agree": 5, "disagree": 0}, "on_each_pair's_order": {"agree": 10, "disagree": 0}}, "PBEsol against r²SCAN": {"on_each_member's_sign": {"agree": 5, "disagree": 0}, "on_each_pair's_order": {"agree": 10, "disagree": 0}, "mean_difference": -3.42, "mean_absolute_difference_as_percent_of_the_mean_size": 8.7, "mean_absolute_difference_in_changes_between_members_as_percent_of_their_mean_size": 10.0}, "RPBE against r²SCAN": {"on_each_member's_sign": {"agree": 5, "disagree": 0}, "on_each_pair's_order": {"agree": 10, "disagree": 0}, "mean_difference": -4.2, "mean_absolute_difference_as_percent_of_the_mean_size": 9.9, "mean_absolute_difference_in_changes_between_members_as_percent_of_their_mean_size": 15.7}, "LAK against r²SCAN": {"on_each_member's_sign": {"agree": 5, "disagree": 0}, "on_each_pair's_order": {"agree": 10, "disagree": 0}, "mean_difference": 1.02, "mean_absolute_difference_as_percent_of_the_mean_size": 8.0, "mean_absolute_difference_in_changes_between_members_as_percent_of_their_mean_size": 12.2}}}]}